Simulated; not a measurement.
{"fragment": "RuCl2(CO)3", "formula": "RuC3O3Cl2", "covered_by": "Ru*, 24 in the cell, or 22.3 a nm²", "face": "RuAl(100)", "about": "Part of a network of reactions for the thermal atomic layer deposition of RuAl on itself. The slab was cut from the crystal at rev-vdW-DF2's lattice (a = 2.993 Å), and is 8.8 Å thick, with its lowest 57% of atoms held and Al outermost. In rev-vdW-DF2 it had the lowest surface energy of 8 endings of 5 low-index faces that aren't polar, each in its smallest cell, at chemical potentials midway between those of the film's equilibria with its two neighbouring solids. In rev-vdW-DF2's tests of this slab with Cl, CO and an adatom, a finer k-mesh than the energies' moved an energy of adsorption by up to 0.02 eV (0.9%), a wider cell (where the site was the same) by 0.02 eV (0.9%), and more held layers by 0.02 eV (1.2%), where the percentages are of those energies' mean size.", "method": "Plane-wave PAW DFT in our DFT code. rev-vdW-DF2 made the structures and vibrations, from starts that learned potentials proposed, and r²SCAN+rVV10, optB88-vdW and RPBE are single points on those structures. optB88-vdW is close kin to rev-vdW-DF2, so their agreement shows little. RPBE has no dispersion, so it binds large fragments too weakly, to the slab and to each other. A star marks what is adsorbed. Energies are electronic, with no zero-point energy unless they say so. PET-MAD ran with D3 dispersion. The slab is Al48Ru36, with its lowest 48 atoms held, in a cell of 1.07 nm² by 30 Å, with a dipole correction. Its k-mesh is 2×2 shifted for structures and 3×3 for energies, which are extrapolated from a Gaussian smearing of 0.2 eV. Each energy had a search for lower electronic states. rev-vdW-DF2's also tested for a magnet, and the other methods have spin only where it found one. In a bond or a structure the slab's atoms are marked (s) and the layer's (l), and z is from the slab's highest atom under the layer alone. Atoms count as bonded within 1.22 times the sum of their covalent radii plus 0.1 Å, and hollows of different stacking aren't told apart. Wavenumbers are with the slab held still, so by the reduced mass the stretch of a bond to one of its atoms is too low, by up to about half where that atom is much the lighter. The layer is held still too, so the stretch of a heavy atom's bond to one of its light atoms can be several times too low. The layer serves as the surface. Its atoms stay near their places in the lowest arrangement found in which all touch the slab, and none of the slab's moves by over about 1.8 Å. Each energy is taken against that layer alone. Whatever the equation names is added to the whole layer. Whether such a layer would form, or last at a process's temperature, isn't tested here.", "the_layer_alone_in_rev-vdW-DF2": {"copies_by_their_bonds": {"Ru to 4 Al and 1 Ru": 12, "Ru to 1 Al": 12}, "contacts_of_bonding_length_between_copies": {"Ru–Ru": 96}}, "known_errors": ["Against 9 binding energies of H, O and small molecules on Ru, Rh and Ir, derived from measurements, the mean absolute error was 0.33 eV (29% of the mean size) in rev-vdW-DF2, 0.49 (43%) in r²SCAN+rVV10, 0.33 (29%) in optB88-vdW and 0.29 (25%) in RPBE. In rev-vdW-DF2, all of them were too strong. RPBE's error is mostly that of NH₃ and two alkanes, which it binds too weakly or not at all. In rev-vdW-DF2, 7 differences between them of over 0.2 eV (0.61 on average) were 25% off, and 100% had the right sign. So rev-vdW-DF2 missed our pass mark (0.2 eV and 25%, with differences under 50% off and 85% right in sign). Trends between faces are barely tested. No measured case had a halogen, a precursor or a large ligand, or was on Mo or a compound.", "In all 26 whole reactions that were checked against tabulated enthalpies (of metal halides, carbonyls and RuO₄), all four methods put the way from the gaseous precursor to the film too far uphill, by a mean 1.6 to 1.9 eV a molecule (47% to 57% of the mean size). Their spread doesn't show this error, and how it's shared among the steps is unknown.", "That check is of clean faces. Among spectators only two values were checked, water's binding among O on Ru and CO's barrier to burning among O on Rh (with 0.44 of a layer, against the measured 0.5), and the mean absolute error was 0.18 eV (20% of the mean size) in rev-vdW-DF2, 0.33 (37%) in r²SCAN+rVV10, 0.18 (21%) in optB88-vdW and 0.27 (30%) in RPBE. These are too few for a pass.", "A lower arrangement may exist. A fragment that is no step's reactant has seldom had such a start.", "Of 161 random states and tops on covered faces, a search twice as long from another seed found one lower by over 0.1 eV for 29 (18%), by 1.12 eV at most, and only a higher one for 25. It found one for 1 of the 2 that had none.", "In 14 random cases with no spin in the narrower cells, VASP's r²SCAN+rVV10 gave the saddles' heights over their two ends within 0.008 eV of this program's on average (1.0% of their mean size), and 0.04 eV at worst."], "search": "The learned potential PET-MAD relaxed 112 starts, and then 96 changes to the lowest. The starts brought the free molecule down onto the layer, and as that could bond its centre to the surface, 72 more were docked. Another learned potential relaxed the lowest again, with more starts. DFT relaxed 4 of the proposed structures.", "reaction": "RuCl2(CO)3(g) → RuCl2(CO)3*", "its_energy_eV": {"covered": {"r²SCAN+rVV10": -6.94, "optB88-vdW": -6.88, "RPBE": -4.17, "signs": "agree"}}, "in_rev-vdW-DF2": {"bonded": "Ru to 2 Ru; C to 1 Ru (×2); O to 1 Ru (×2); Cl to 1 Ru (×2)", "bonds_to_the_slab_Å": {"Ru1–Ru(l)": [2.83, 2.9], "C4–Ru(l)": [1.99], "O5–Ru(l)": [2.16], "C6–Ru(l)": [2.01], "O7–Ru(l)": [2.17], "Cl8–Ru(l)": [2.29], "Cl9–Ru(l)": [2.29]}, "own_bonds_Å": {"Ru1–C2": 1.89, "C2–O3": 1.15, "Ru1–C4": 1.95, "C4–O5": 1.24, "Ru1–C6": 1.94, "C6–O7": 1.25, "Ru1–Cl8": 2.69, "Ru1–Cl9": 2.61}, "bader_charge_e": -1.34, "bader_charges_e": {"Ru1": 0.71, "C2": 0.96, "O3": -1.09, "C4": 0.56, "O5": -1.07, "C6": 0.56, "O7": -1.08, "Cl8": -0.44, "Cl9": -0.45}, "work_function_eV": {"the_layer_alone": 5.1, "with_it": 5.6}, "moment_of_the_cell_μB": {"the_layer_alone": 11.41, "with_it": 1.17}, "wavenumbers_cm-1": "50 54 60 83 90 105 121 133 149 164 175 282 287 322 324 375 412 418 450 463 469 536 584 685 1413 1442 2006", "structure_Å": "Ru1 0.00 0.00 5.39; C2 0.18 0.33 7.24; O3 0.34 0.61 8.35; C4 1.85 0.47 5.00; O5 2.77 1.24 5.32; C6 -0.23 1.87 4.90; O7 0.20 2.99 5.23; Cl8 0.50 -2.64 5.57; Cl9 -2.48 -0.81 5.54; Ru(l) -0.77 1.46 3.01; Ru(l) 1.70 -0.21 3.14; Ru(l) 3.25 1.92 3.32; Ru(l) 0.89 3.63 3.27; Ru(l) 0.26 -2.52 3.30; Ru(l) -2.17 -1.05 3.28"}, "notes": ["So that value says nothing of the layer's effect, and isn't given."], "doubts": ["Some of these results are doubtful; see the notes after them."], "notes_on_the_results": {"doubts": ["In rev-vdW-DF2 1 of 4 starts of RuCl2(CO)3* didn't stay as they were. The lowest of those became Ru(CO)* + 2 CO* + 2 Cl*, 1.28 eV below the given state, which may be short-lived.", "On PET-MAD 82 of 112 starts of RuCl2(CO)3* broke up, so it may split as it lands. Its state is only the lowest that stayed whole.", "The layer itself may not last. In rev-vdW-DF2 a structure of it in which a copy rose out of contact with the slab lay 0.42 eV lower, and was set aside.", "The layer alone has a moment in r²SCAN+rVV10 that differs from rev-vdW-DF2's by over 2 μB, so that energy may include the slab's own magnetism."]}, "run_times": ["a search for a fragment's layers with the learned potential PET-MAD (109 atoms): 1,472 s on 16 vCPUs (AMD EPYC).", "anneals by molecular dynamics, and relaxations with a learned potential, and not DFT (108 atoms): 94 s on one shared H100.", "relaxations with a learned potential, and not DFT, 2 runs (108 to 117 atoms): 1 to 20 s each on one shared H100.", "rev-vdW-DF2 relaxation of a slab in our DFT code, 8 runs (108 to 117 atoms): 149 to 8,066 s each on 16 vCPUs (AMD EPYC, Intel Xeon).", "rev-vdW-DF2 single point on a slab in our DFT code, with a search for lower electronic states, 3 runs (108 to 117 atoms): 185 to 437 s each on 32 vCPUs (AMD EPYC).", "a search for a fragment's poses with the learned potential PET-MAD (117 atoms): 1,972 s on 16 vCPUs (AMD EPYC).", "r²SCAN+rVV10 single point on a slab in our DFT code, with a search for lower electronic states, 2 runs (108 to 117 atoms): 306 to 356 s each on 32 vCPUs (AMD EPYC, Intel Xeon).", "optB88-vdW single point on a slab in our DFT code, with a search for lower electronic states, 2 runs (108 to 117 atoms): 135 to 311 s each on 32 vCPUs (AMD EPYC).", "RPBE single point on a slab in our DFT code, with a search for lower electronic states, 2 runs (108 to 117 atoms): 267 to 290 s each on 32 vCPUs (AMD EPYC, Intel Xeon).", "rev-vdW-DF2 single point on a slab in our DFT code, with a search for lower electronic states (108 atoms): 555 s on 16 vCPUs (Intel Xeon).", "rev-vdW-DF2 force constants of an adsorbate by finite differences in our DFT code, 2 runs (117 atoms): 814 to 1,107 s each on 16 vCPUs (AMD EPYC)."]}